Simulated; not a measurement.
{"formula": "Hf2TiIn", "space_group": "P4/mmm", "property": "optical response and colour of a metal", "method": {"name": "r²SCAN", "program": "dft", "known_error": "In our tests on 21 metals, its reflectance near 633 nm missed the measured one by 4 percentage points in the median, but by 19 to 28 in copper, TiN and AuAl₂, and in an earlier test by 38 in VN."}, "notes": ["The spectrum is that of independent particles, without local fields or spin–orbit coupling. The free electrons' damping isn't calculated, but taken as 0.1 eV. The transitions between bands are smeared by 0.1 eV, and their lifetimes, which would smooth peaks and dips, are left out.", "A reflectance is a flat surface's at normal incidence, and the colour is that of its mirror reflection in daylight. They and ε are means over polarisations. The film is free-standing and has that mean ε, and the sunlight is AM1.5G. The sphere is far smaller than the wavelength, and a value for a range is a mean over photon energy.", "These are the figures of the magnetic order that is given, and can change much with that order. The plasma energy and colour can be far off if the moments are false. Its magnetic order, with its orbitals, has less symmetry than the structure, and so adds to any difference between polarisations. Domains, or warmth, would average that part out.", "The lowest plasmon is taken as the first energy at which ε₁ rises through zero with an ε₂ under 2, or under 5 if that zero is sharp. The strongest peak of energy loss can lie far higher. Over 8 eV ε₁ often grazes zero, so the plasmon can be many eV wide, and another zero could have counted. Its energy hasn't been tested against measurement."], "caution": "The crystal's structure or ground state is in some doubt; see the notes after the results.", "structure": {"cell": {"a": 4.379, "c": 4.289}, "sites": [["Hf", "2e", 0, 0.5, 0.5], ["Ti", "1a", 0, 0, 0], ["In", "1c", 0.5, 0.5, 0]], "relaxed_in": "r²SCAN", "starting_structure": "a calculated one from the Alexandria database"}, "values": {"unscreened_plasma_energy_of_free_electrons_eV": 2.66, "polarisation_of_plasmon_and_onset": "across c", "lowest_plasmon_eV": 14.46, "interband_onset_eV": null, "reflectance_percent": {"450 nm": 52, "550 nm": 57, "633 nm": 58, "650 nm": 58}, "permittivity_at_633_nm": {"ε1": -1.9, "ε2": 24}, "interband_ε2": {"0.5 eV": 72, "0.75 eV": 64, "1 eV": 49, "1.25 eV": 33, "1.5 eV": 26, "2 eV": 24, "3 eV": 12, "5 eV": 8.4}, "plasmonic_quality_−ε1/ε2_at_633_nm": 0.08, "colour_CIELAB": {"L*": 80, "a*": 1, "b*": 5, "C*": 5}, "sunlight_absorbed_by_an_opaque_piece_percent": 40, "daylight_through_a_10_nm_film_percent": 23, "width_of_hyperbolic_range_eV": null, "absorption_of_a_small_sphere_in_water_um2_per_um3": {"400 to 700 nm": 16, "700 to 1350 nm": 4.8}, "mean_interband_ε2_from_800_to_2500_nm": 48}, "ground_state": {"method": "r²SCAN", "program": "dft", "energy_above_hull_meV_per_atom": 21, "magnetic_order": "antiferromagnetic"}, "notes_on_the_results": {"notes": ["The free electrons' plasma energy is 2.66 eV (2.8 across c and 2.3 along c). The plasmon is given for light polarised across c, where the crystal conducts best. That polarisation's ε₁ first rises through zero at 0.41 eV, but with an ε₂ of 96 that is too damped to count as a plasmon. The lowest zero that is sharp, or has little loss, is the plasmon at 14.46 eV.", "Up to 8 eV, the mean ε₂ of the transitions between bands has a local peak of 8.2 at 7.0 eV. For light polarised across c, the ε₂ of the transitions between bands is already over 1 at 0.3 eV, the lowest energy that is looked at, so no onset is given. A clear window, in which it stays under 1 just above the plasmon, is looked for only where the plasmon lies under 5 eV.", "At 633 nm, by axis, ε is −0.81 + 26i across c and −4.0 + 21i along c.", "The absorption of a small sphere of it in water has no strong, clear peak between 0.5 and 5 eV, but rises to 60 μm² per μm³ by 5 eV. The sphere's plasmon needs ε₁ near −3.5 and a small ε₂.", "From 6.40 eV to 7.14 eV, ε₁ is negative for one polarisation and positive for another, and that is the widest of several such stretches. But to count as hyperbolic it has to be larger in size than ε₂ in both, and no such range is 0.05 eV wide. Within that stretch it comes nearest at 6.88 eV, where ε is −1.2 + 8.0i across c and 0.81 + 8.0i along c.", "The order of its spins splits polarisations that the structure makes alike, so its contrast between polarisations and any hyperbolic range may owe something to that order, and aren't given as values.", "The remaining notes are on the crystal's structure and ground state.", "Only some starts reach its moments, and DFT often gives such a metal moments that the real one lacks, so this one's may not be real.", "In its magnetic order, a distortion strains the crystal by up to 0.3%, which is averaged out in the structure that is given."]}, "run_times": {"this_property": ["r²SCAN single point with independent-particle optics (8 atoms, 512 k-points, 157 bands, k·p interpolation between the k-points, spin-polarised): 1.7 min on 16 vCPUs (AMD EPYC)."]}}